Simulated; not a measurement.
{"conductor": "CoSi2 (fluorite)", "boundary": "Σ51 (551)[1-10] symmetric tilt boundary", "disorientation_deg": 16.1, "series": ["The resistance of grain boundaries in CoSi2 (fluorite): symmetric tilt about [1-10]", "The resistance of the Σ51 (551)[1-10] symmetric tilt boundary in cubic conductors"], "method": "Landauer transmission at zero bias between two semi-infinite perfect crystals, from plane-wave PAW DFT in our DFT code, in r²SCAN, PBEsol and LAK (the meta-GGA of Lebeda, Aschebrock and Kümmel), all on one structure. The junction's potential comes from a slab of 219 atoms, with about 15 Å or more of each crystal, k-points that span 38 Å or more, a Gaussian smearing of 0.1 eV and no search for lower electronic states. The program then solved that slab again with Fermi–Dirac occupations at 300 K, on k-points that it chose for an error of 1% in the resistance (210 inequivalent ones in r²SCAN, where the table of runs counts the first run's). Each crystal's potential comes from a bulk run of its own. The plane waves fade out smoothly around 510 eV in r²SCAN, 390 eV in PBEsol and 570 eV in LAK. The conductance per area, G, is averaged over the electrons' energies at 300 K, with the atoms at rest, and is summed over 318 inequivalent k-points in r²SCAN, which the program refined. With G₁ and G₂ the perfect crystals' ballistic conductances, the specific resistance is 1/G − (1/G₁ + 1/G₂)/2, a formula that takes the arriving electrons' directions to be randomised. 1 fΩ m² is 10⁻¹⁵ Ω m².", "structure_found_by": "The clean boundary is flat, ordered and at 0 K. 1,192 trials on interatomic potentials, ranked by the learned potential PET-MAD, proposed its forms, at the crystal's own composition. r²SCAN relaxed the best in a periodic bicrystal, whose boundaries are about 13 Å apart, and this is the lowest that ended soundly, or the simplest that ties with it. It was then set between two perfect crystals at r²SCAN's lattice, which were held at the offset of that bicrystal's grains, and r²SCAN relaxed the 25 Å between them again, in a slab with about 7 Å or more of each.", "tests": "On 15 ordered grain boundaries in 11 conductors, 25 Å of each crystal in the slab changed the resistance by at most 0.5%. Relaxing a region about 10 Å thicker around each of those boundaries changed its resistance by at most 2%. As a second code, SIESTA with TBtrans repeated 200 of our smaller ordered boundaries in PBEsol, on the same structures and by the same formula. Of those, 95 had a guest, and 183 were drawn at random. It gave no result on 2 more. Our DFT code's whole resistance differed from SIESTA's by a median 1.3%, and by at most 20%.", "lab_check": "We found no usable measurement of the resistance of a boundary or fault in such a compound. On elemental metals' clean boundaries this method missed its lab check, as in earlier studies, since real polycrystals resisted up to several times as much.", "doubts": ["Some of these results are doubtful; see the notes after them."], "results": {"r²SCAN": {"specific_resistance_fOhm_m2": 2.12, "conductance_per_fOhm_m2": 0.2971, "perfect_crystal's_ballistic_conductance_per_fOhm_m2": 0.802, "percent_of_channels_reflected": 63.0, "program's_estimate_of_the_k_sum's_error_in_the_conductance_percent": 0.7}, "PBEsol": {"specific_resistance_fOhm_m2": 2.02, "conductance_per_fOhm_m2": 0.307, "perfect_crystal's_ballistic_conductance_per_fOhm_m2": 0.807, "percent_of_channels_reflected": 62.0, "program's_estimate_of_the_k_sum's_error_in_the_conductance_percent": 0.7}, "LAK": {"specific_resistance_fOhm_m2": 2.22, "conductance_per_fOhm_m2": 0.2877, "perfect_crystal's_ballistic_conductance_per_fOhm_m2": 0.799, "percent_of_channels_reflected": 64.0, "program's_estimate_of_the_k_sum's_error_in_the_conductance_percent": 0.6}}, "range_across_methods_as_percent_of_their_mean": 9.7, "resistivity_that_one_such_boundary_across_a_line_every_10_nm_would_add_uOhm_cm": {"r²SCAN": 21.2, "PBEsol": 20.2, "LAK": 22.2}, "copper_calculated_likewise": {"boundary": "Σ5 (210)[001] symmetric tilt boundary", "specific_resistance_fOhm_m2": {"r²SCAN": 0.142, "PBEsol": 0.14, "LAK": 0.146}, "this_boundary's_over_that": {"r²SCAN": 15, "PBEsol": 14, "LAK": 15}}, "the_boundary": {"about": "In r²SCAN, for the clean boundary in the periodic bicrystal. A bond joins unlike atoms within 2.88 Å. An atom is disturbed if its neighbours lie, as a root mean square, over a tenth of the shortest bond from their places in either grain. The grains are distorted even in their middles, so the bicrystal's two boundaries interact. ", "lattice_constants_A": [5.316, 5.316, 5.316], "energy_J_m2": 0.989, "excess_volume_A3_per_A2": 0.02, "repeat's_area_A2": 50.4, "the_boundary's_plane_is": "no mirror or glide plane", "disturbed_atoms_per_nm2": 71.4, "net_bonds_missing_per_nm2": 5.9, "shortest_distances_A": {"bicrystal": {"Co–Co": 2.89, "Co–Si": 2.21, "Si–Si": 2.33}, "bulk": {"Co–Co": 3.76, "Co–Si": 2.3, "Si–Si": 2.66}}}, "its_electrons": {"method": "r²SCAN", "percent_reflected_at_0.15_eV_below_the_Fermi_level_at_it_and_0.15_eV_above": [63, 63, 63], "least_and_most_Bader_charge_e": {"between_the_crystals": {"Si": [0.32, 0.72], "Co": [-1.45, -0.66]}, "in_the_lower_crystal": {"Co": -1.16, "Si": 0.58}}}, "structure": {"repeat_in_the_plane_A": [[3.7587, 0.0, 0.0], [1.8793, 13.4211, 0.0]], "lower_crystal": {"fills_the_heights_below_A": 0.283, "vectors_A": [[-3.7587, 0.0, 0.0], [-1.8793, -13.4211, 0.0], [0.0, -5.2632, 0.7443]], "atoms_A": [["Co", 1.879, 4.421, -0.089], ["Si", 1.879, 3.368, 1.958], ["Si", 1.879, 1.263, 6.052]]}, "atoms_between_A": [["Si", 3.759, 0.481, 0.475], ["Co", 3.759, 12.586, 0.658], ["Si", 1.879, 11.277, 0.83], ["Si", 1.879, 8.639, 1.217], ["Co", 3.759, 7.318, 1.399], ["Si", 1.879, 6.0, 1.582], ["Si", 1.879, 3.359, 1.956], ["Co", 3.759, 2.052, 2.151], ["Si", 1.879, 0.735, 2.35], ["Si", 3.759, 11.553, 2.716], ["Co", 1.879, 10.241, 2.874], ["Si", 3.759, 8.921, 3.043], ["Si", 3.759, 6.251, 3.436], ["Co", 1.879, 4.929, 3.623], ["Si", 3.759, 3.605, 3.852], ["Si", 3.759, 1.003, 4.201], ["Co", 3.759, 13.118, 4.416], ["Si", 1.879, 11.802, 4.571], ["Si", 1.879, 9.191, 4.917], ["Co", 3.759, 7.873, 5.075], ["Si", 1.879, 6.552, 5.254], ["Si", 1.879, 3.859, 5.654], ["Co", 3.759, 2.527, 5.925], ["Si", 1.879, 1.223, 6.136], ["Si", 3.759, 12.081, 6.475], ["Co", 1.879, 10.766, 6.612], ["Si", 3.759, 9.467, 6.73], ["Si", 3.759, 6.819, 7.107], ["Co", 1.879, 5.482, 7.273], ["Si", 3.759, 4.156, 7.519], ["Si", 3.759, 1.5, 7.981], ["Co", 1.879, 0.151, 8.272], ["Si", 1.879, 12.273, 8.345], ["Si", 1.879, 9.768, 8.696], ["Co", 3.759, 8.467, 8.765], ["Si", 1.879, 7.16, 8.854], ["Si", 1.879, 4.45, 9.261], ["Co", 3.759, 3.13, 9.613], ["Si", 1.879, 1.845, 9.709], ["Si", 3.759, 12.562, 10.357], ["Co", 1.879, 11.294, 10.477], ["Si", 3.759, 9.946, 10.564], ["Si", 3.759, 7.42, 10.778], ["Co", 1.879, 6.137, 10.847], ["Si", 3.759, 4.923, 10.91], ["Si", 1.879, 2.136, 12.025], ["Si", 1.879, 12.557, 12.301], ["Co", 3.759, 3.403, 12.548], ["Si", 1.879, 10.095, 12.546], ["Co", 3.759, 8.807, 12.607], ["Si", 1.879, 4.735, 12.603], ["Si", 1.879, 7.469, 12.658], ["Co", 1.879, 0.125, 13.269], ["Si", 3.759, 1.422, 13.573], ["Si", 3.759, 4.826, 14.263], ["Si", 3.759, 7.412, 14.433], ["Co", 1.879, 11.554, 14.448], ["Si", 3.759, 10.071, 14.488], ["Co", 1.879, 6.032, 14.52], ["Si", 3.759, 12.551, 15.237], ["Si", 1.879, 1.593, 15.323], ["Co", 3.759, 2.873, 15.385], ["Si", 1.879, 4.148, 15.811], ["Si", 1.879, 7.43, 16.262], ["Co", 3.759, 8.692, 16.319], ["Si", 1.879, 9.962, 16.405], ["Si", 1.879, 12.404, 16.916], ["Co", 1.879, 0.239, 17.134], ["Si", 3.759, 1.558, 17.297], ["Si", 3.759, 4.174, 17.544], ["Co", 1.879, 5.549, 17.586], ["Si", 3.759, 6.928, 17.943], ["Si", 3.759, 9.546, 18.421], ["Co", 1.879, 10.844, 18.547], ["Si", 3.759, 12.14, 18.832], ["Si", 1.879, 1.362, 19.143], ["Co", 3.759, 2.706, 19.263], ["Si", 1.879, 4.023, 19.431], ["Si", 1.879, 6.596, 19.767], ["Co", 3.759, 7.9, 20.008], ["Si", 1.879, 9.24, 20.221], ["Si", 1.879, 11.897, 20.615], ["Co", 3.759, 13.218, 20.825], ["Si", 3.759, 1.121, 20.97], ["Si", 3.759, 3.736, 21.321], ["Co", 1.879, 5.057, 21.477], ["Si", 3.759, 6.361, 21.704], ["Si", 3.759, 8.975, 22.062], ["Co", 1.879, 10.3, 22.262], ["Si", 3.759, 11.614, 22.466], ["Si", 1.879, 0.86, 22.845], ["Co", 3.759, 2.177, 23.011], ["Si", 1.879, 3.488, 23.18], ["Si", 1.879, 6.098, 23.549], ["Co", 3.759, 7.41, 23.753], ["Si", 1.879, 8.727, 23.934], ["Si", 1.879, 11.366, 24.309], ["Co", 3.759, 12.682, 24.501], ["Si", 3.759, 0.583, 24.68]], "upper_crystal": {"fills_the_heights_above_A": 24.868, "vectors_A": [[3.7587, 0.0, 0.0], [1.8793, 13.4211, 0.0], [0.0, 5.2632, 0.7443]], "atoms_A": [["Co", 3.759, 9.0, 12.587], ["Si", 3.759, 10.053, 14.634], ["Si", 3.759, 12.158, 18.728]]}}, "notes_on_the_results": {"doubts": ["Its disturbed atoms lie in separate layers, or spread over more than 9 Å, so it may include a fault beside the named boundary, and its values are those of the whole.", "Few or none of the search's random starts led straight to this form, so a lower one may well exist.", "The bicrystal in which it was searched was distorted even in its grains' middles, so thicker grains may have another form."]}, "run_times": ["r²SCAN relaxation between two leads, in our DFT code (155 atoms): 15 s on one H200.", "r²SCAN transmission in our DFT code (219 atoms): 736 s on one H200.", "PBEsol transmission in our DFT code (219 atoms): 386 s on one H200.", "LAK transmission in our DFT code (219 atoms): 1,500 s on one H200."]}